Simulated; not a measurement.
{"formula": "Y6TeO12", "space_group": "R-3", "property": "infrared spectrum", "method": {"name": "r²SCAN, from the harmonic vibrations at Γ and the Born charges", "program": "dft", "known_error": "In our tests of r²SCAN on 200 measured infrared and Raman lines of 41 crystals, half of the frequencies were within 1.6% and nine in ten within 7%, soft ones worst, but no intensity was compared with a measurement."}, "notes": ["By symmetry, the optical modes are 9Ag + 9Eg, seen in Raman spectra alone; and 9Au + 9Eu, seen in infrared spectra alone.", "The lines are at their harmonic, transverse frequencies. Stability away from Γ wasn't calculated. Only some are described one by one, mostly the strongest. Intensities are areas, averaged over directions and for a mole of the formula as it's written. A relative one has the largest as 100, and is null where symmetry forbids the line. Brackets give the direction of the field that is absorbed. Only the main shares of the kinetic energy are given. A line with no motion named may still stretch bonds.", "The values leave out spin–orbit coupling.", "The remaining notes are on the crystal's structure and ground state.", "The gap in r²SCAN is typically 20 to 30% too narrow, by our tests."], "values": {"infrared_active_lines": 18, "strongest_line_cm-1": 391, "its_intensity_km_per_mol": 4084, "total_intensity_km_per_mol": 15620, "highest_polar_longitudinal_frequency_cm-1": 693, "lines": [{"frequency_cm-1": 119, "symmetry": "Eg", "relative_intensity": null, "raman_active": true, "kinetic_energy": "Y 90%"}, {"frequency_cm-1": 178, "symmetry": "Eu (⊥ c)", "relative_intensity": 20, "raman_active": false, "kinetic_energy": "Y 59%, O 28%"}, {"frequency_cm-1": 301, "symmetry": "Au (∥ c)", "relative_intensity": 28, "raman_active": false, "kinetic_energy": "O 92%", "motion": "bends TeO₆ groups"}, {"frequency_cm-1": 352, "symmetry": "Au (∥ c)", "relative_intensity": 61, "raman_active": false, "kinetic_energy": "O 85%", "motion": "stretches Y–O"}, {"frequency_cm-1": 353, "symmetry": "Eu (⊥ c)", "relative_intensity": 63, "raman_active": false, "kinetic_energy": "O 92%", "motion": "stretches Y–O"}, {"frequency_cm-1": 391, "symmetry": "Eu (⊥ c)", "relative_intensity": 100, "raman_active": false, "kinetic_energy": "O 71%, Te 19%"}, {"frequency_cm-1": 435, "symmetry": "Eu (⊥ c)", "relative_intensity": 33, "raman_active": false, "kinetic_energy": "O 83%", "motion": "stretches Y–O"}, {"frequency_cm-1": 600, "symmetry": "Au (∥ c)", "relative_intensity": 14, "raman_active": false, "kinetic_energy": "O 91%", "motion": "stretches Te–O antisymmetrically"}, {"frequency_cm-1": 625, "symmetry": "Eu (⊥ c)", "relative_intensity": 26, "raman_active": false, "kinetic_energy": "O 95%", "motion": "stretches Te–O antisymmetrically"}, {"frequency_cm-1": 702, "symmetry": "Ag", "relative_intensity": null, "raman_active": true, "kinetic_energy": "O 100%", "motion": "stretches Te–O symmetrically"}], "all_absorbing_lines_cm-1": [134, 149, 178, 186, 231, 254, 281, 301, 352, 353, 391, 412, 435, 437, 520, 564, 600, 625], "their_relative_intensities": [1, 8, 20, 8, 8, 2, 1, 28, 61, 63, 100, 2, 33, 1, 5, 0, 14, 26]}, "structure": {"cell": {"a": 9.784, "c": 9.334}, "sites": [["Y", "18f", 0.0415, 0.2532, 0.6441], ["Te", "3a", 0, 0, 0], ["O", "18f", 0.0318, 0.2241, 0.4011], ["O", "18f", 0.0408, 0.1849, 0.8888]], "relaxed_in": "r²SCAN", "starting_structure": "a calculated one from the Materials Project"}, "ground_state": {"method": "r²SCAN", "program": "dft", "energy_above_hull_meV_per_atom": 0, "magnetic_order": "none"}, "notes_on_the_results": {"notes": ["The Born charges, as means over directions and each element's atoms, are 3.77 for Y, 5.17 for Te and −2.32 for O."]}, "run_times": {"this_property": ["r²SCAN DFPT Γ-point phonons, permittivity and Born charges with their ground state (19 atoms, 54 k-points, 96-point k-mesh for the field's response in a reduced basis): 8.7 min on 16 vCPUs (AMD EPYC)."]}}